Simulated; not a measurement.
{"formula": "SrSn2Se3", "space_group": "Pmc2_1", "property": "refractive index and optical absorption", "method": {"name": "r²SCAN+rVV10 by independent particles, moved to HSE06's gap, without excitons, local fields, phonons or spin–orbit coupling", "program": "dft", "known_error": "In our tests on 54 crystals with direct gaps over 1.2 eV, it missed the refractive index measured below the gap by 3% on average, while Abbe numbers were about a quarter too high, and absorption near the edge was often only half the measured."}, "caution": "The crystal's structure or ground state is in some doubt; see the notes after the results.", "structure": {"cell": {"a": 4.049, "b": 11.112, "c": 7.502}, "sites": [["Sr", "2a", 0, 0.1316, 0], ["Sn", "2a", 0, 0.1807, 0.4656], ["Sn", "2b", 0.5, 0.4973, 0.5045], ["Se", "2a", 0, 0.3705, 0.6902], ["Se", "2b", 0.5, 0.0637, 0.6903], ["Se", "2b", 0.5, 0.2943, 0.208]], "relaxed_in": "r²SCAN+rVV10", "starting_structure": "a calculated one from the Alexandria database"}, "values": {"refractive_index_at_long_wavelengths": 3.42, "electronic_permittivity": 11.7, "refractive_index_at_589_nm": 4.25, "refractive_index_at_589_nm_by_polarisation": {"along a": 4.01, "along b": 4.61, "along c": 4.13}, "birefringence_at_long_wavelengths": 0.213, "birefringence_at_589_nm": 0.593, "abbe_number": null, "onset_of_direct_absorption_at_1_per_μm_eV": 1.19, "onset_above_band_gap_eV": 0.5, "onset_of_direct_absorption_at_10_per_μm_eV": 1.84, "direct_absorption_at_589_nm_per_μm": 21, "efficiency_of_an_ideal_solar_cell_0.5_μm_thick_by_direct_absorption_percent": 17.2}, "ground_state": {"method": "r²SCAN+rVV10", "program": "dft", "energy_above_hull_meV_per_atom": 108, "magnetic_order": "none"}, "notes_on_the_results": {"notes": ["Every transition is moved up by 0.17 eV, which makes the least direct gap 0.69 eV, as in HSE06. That is also its band gap.", "The transition across r²SCAN+rVV10's least direct gap, at Γ, is weak: its Kane energy 2|p|²/m is 0.69 eV, as a mean over polarisations (0.00 along a, 0.00 along b and 2.1 along c). The first transition at that point whose mean Kane energy is 1 eV or more lies 1.10 eV higher.", "Direct absorption that is under 1 per μm, but can still matter in a thick piece, begins at the least direct gap of 0.69 eV.", "Some polarisation reaches 1 per μm at 0.75 eV, and at 1.35 eV all of them do, a spread of 0.59 eV. By axis, it is first reached at 1.29 eV along a, 1.35 eV along b and 0.75 eV along c.", "Up to 8 eV, the mean ε₂, smoothed by 0.1 eV, has peaks of 11 at 2.4 eV, 16 at 3.5 eV and 15 at 4.1 eV.", "Light of 589 nm lies above the direct gap, so the index there is the real part of a complex one, which we haven't tested and which can change fast with the wavelength. The mean index doesn't rise from 656 nm to 486, where it is 4.30 and 3.54, so it has no Abbe number.", "Sunlight (AM1.5G) offers 60.9 mA/cm² above the band gap of 0.69 eV, of which a film 500 nm thick on a mirror, with no reflection at its front, absorbs 45.9. With only the radiative loss of a perfect absorber with that gap, a film's efficiency would be 17.2%.", "The onsets share the error of HSE06's gap. In our tests on 27 semiconductors to which it gave under 1 eV, HSE06 missed the measured gap by 0.2 eV on average.", "The remaining notes are on the crystal's structure and ground state.", "Another structure of this formula, one from Alexandria in space group Immm, lies 52 meV per atom below the crystal.", "At its size, the gap in r²SCAN+rVV10 is typically 20 to 40% too narrow, by our tests, and can be under half the real one."]}, "run_times": {"this_property": ["HSE06 single point with band energies (12 atoms, 48 k-points, bands at 3 k-points): 30 s on 16 vCPUs (AMD EPYC).", "r²SCAN+rVV10 single point with independent-particle optics (12 atoms, 120 k-points, 60-point k-mesh for the optics, 157 bands, k·p interpolation between the k-points): 2.9 min on 4 vCPUs (Intel Xeon).", "r²SCAN+rVV10 single point with independent-particle optics (12 atoms, 120 k-points, 1 k-point for the optics, 29 empty bands): 1.9 min on 4 vCPUs (Intel Xeon).", "Together these used 27 vCPU-minutes."]}}